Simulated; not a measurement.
{"formula": "WS2", "space_group": "P6_3/mmc", "property": "a dopant's or impurity's charge states, levels and formation energy", "of": {"defect": "Cr on W's site"}, "series": ["Guests on W's site in WS2 (P6_3/mmc)", "Cr on W's site in different crystals"], "results": {"r²SCAN+rVV10": {"method": {"name": "r²SCAN+rVV10 supercell at one k-point, searched from several starting structures in PBEsol, corrected for its size, and set against HSE06's band edges, with the energies of the states that are stable or nearly so from a larger supercell of 114 atoms at four k-points", "program": "VASP 6.6.1 for the supercells and the alignment of the band edges, and our DFT code for the host's permittivities, gap in HSE06 and competing phases, with our own scripts for the search, the relaxations and the size correction", "known_error": "As it's run here, against 45 measured levels of 3d metals on a site (19 in Si or Ge), this method was 0.21 eV off on average, or 17% of the gap (101% at worst), and mostly too high, where guessing mid-gap is 24% off. Any that it didn't find in the gap (8) count as at its edge. That missed our pass mark, since it often mistook the change from one guest to another. As it's run here, 30 levels of 3d metals were 0.19 eV from measured ones on average, or 22% of their mean depth, and mostly too high. Any that it didn't find in the gap (1) count as at its edge. The tests of the method as it's run here weren't blind: the calculation, and our rules for which values count, were refined after results on those cases had been seen, though nothing was fitted to them. With earlier builds and no larger supercell, a blind test passed our mark on 28 levels of Ti to Cu, nearly all in tetrahedral semiconductors, whose depths were 0.18 eV from measured ones on average (21% of the mean depth), though both in gaps of over 3.5 eV were 0.8 eV too high. Formation energies were checked only for 8 interstitial 3d metals in Si, and were 0.43 eV (16%) from measured ones on average, and mostly too low.", "formation_energies": "They are VASP's, all raised by 0.07 eV, which is our DFT code's difference from it on single points at a charge of 0, each with its own elements. That is because VASP's PAW files here are lighter."}, "values": {"host_band_gap_in_HSE06_eV": 1.58, "stable_charges": [0, -1], "transition_levels": [{"charges": "0/-1", "above_valence_band_eV": 1.1, "below_conduction_band_eV": 0.48}], "formation_energy_with_fermi_level_at_valence_band_top_eV": {"0": 0.82, "-1": 1.93, "-2": 3.55}, "formation_energy_with_fermi_level_in_mid_gap_eV": 0.82, "growth_for_these_energies": {"favours_the_defect": "most", "chemical_potentials_from_elements_at_0_K_eV": {"Cr": -2.66, "W": -2.74}, "in_equilibrium_with": ["elemental S", "solid Cr₂S₃ from the Materials Project"]}, "unpaired_electrons": {"0": 0, "-1": 1}}, "bader_charges": {"method": "Bader's partition of r²SCAN+rVV10's density in our DFT code, on VASP's structures and spins, in units of e. They are usually much smaller than formal charges.", "by_the_cell's_charge": {"0": {"guest": 1.19, "atom_that_it_replaces": 1.46, "nearest_neighbours": [{"element": "S", "count": 6, "mean_charge": -0.7, "in_the_perfect_crystal": -0.73}]}, "−1": {"guest": 1.23, "atom_that_it_replaces": 1.46, "nearest_neighbours": [{"element": "S", "count": 6, "mean_charge": -0.75, "in_the_perfect_crystal": -0.73}]}}}, "second_code": {"method": "Our DFT code repeated the stable states in r²SCAN+rVV10 as single points on VASP's structures and spins, with its own PAW files and its own energies of the elements. It then searched each for a lower electronic state, with the spin free and the atoms held. The structures, the band edges, any change in a larger supercell and any hydrogen-like estimate are taken from the first calculation, so those aren't checked.", "levels_above_valence_band": {"(0/−1)": {"VASP_eV": 1.1, "dft_eV": 1.08, "difference_as_percent_of_the_gap": -1.6}}, "formation_energy_from_the_elements_in_mid_gap": {"VASP_eV": 0.84, "dft_eV": 0.9, "difference_as_percent": 7.9}, "search_by_charge": {"0": "It found no state more than 0.05 eV lower.", "−1": "It found no state more than 0.05 eV lower."}}, "g0w0": {"method": "Our DFT code ran G₀W₀ from r²SCAN, without spin–orbit coupling, on the host's own cell, with a k-mesh of 5×5×2, and on the defect's closed shells, with the supercell's 54 sites and one k-point. A closed shell's quasiparticle gives the level with the atoms held, and our own code corrects that for the cell's size, taking its charge as a point. It also adds the change that treating the layers as dielectric slabs makes to r²SCAN+rVV10's level in that cell. VASP's energy of the relaxation that follows is added where an electron leaves, and subtracted where one arrives. A level that takes several electrons at once is the mean of its steps. These levels weren't converged in the cell's size or checked against measurements, and a d or f level can depend strongly on the functional from which G₀W₀ starts.", "host's_gap_eV": 1.58, "levels": {"(0/−1)": {"r²SCAN+rVV10's_level_as_percent_of_HSE06's_gap": 70, "G₀W₀'s_level_above_its_valence_band_eV": 1.24, "as_percent_of_its_gap": 78, "steps": [{"from_charge": 0, "to_charge": -1, "G₀W₀'s_level_with_the_atoms_held_eV": 1.3, "r²SCAN+rVV10's_relaxation_energy_eV": 0.1, "change_in_a_larger_supercell_eV": 0.04}]}}}}, "HSE06": {"method": {"name": "HSE06 supercell at one k-point, with the atoms relaxed from where r²SCAN+rVV10 left them after a search in PBEsol, and corrected for its size, with r²SCAN+rVV10's changes of energy in a larger supercell of 114 atoms at four k-points", "program": "Our DFT code, after the semilocal runs in VASP 6.6.1, with our own scripts for the search, the relaxations and the size correction", "known_error": "As it's run here, against 45 measured levels of 3d metals on a site (19 in Si or Ge), this method was 0.18 eV off on average, or 16% of the gap (101% at worst), where guessing mid-gap is 24% off. Any that it didn't find in the gap (7) count as at its edge. That missed our pass mark, since it often mistook the change from one guest to another. As it's run here, 30 levels of 3d metals were 0.18 eV from measured ones on average, or 21% of their mean depth. Any that it didn't find in the gap (5) count as at its edge. The tests of the method as it's run here weren't blind: the calculation, and our rules for which values count, were refined after results on those cases had been seen, though nothing was fitted to them."}, "values": {"host_band_gap_eV": 1.59, "stable_charges": [0, -1, -2], "transition_levels": [{"charges": "0/-1", "above_valence_band_eV": 0.81, "below_conduction_band_eV": 0.78}, {"charges": "-1/-2", "above_valence_band_eV": 1.36, "below_conduction_band_eV": 0.23}], "capture_of_a_carrier": {"check_of_the_relaxation_energy": {"method": "r²SCAN+rVV10 in VASP, on its own structures, corrected for each cell's size", "in_the_first_supercell_at_one_k_point_eV": 0.12, "in_114_atoms_with_four_k_points_eV": 0.2}, "doubt": "In r²SCAN+rVV10 a larger supercell with four k-points makes the relaxation energy 67% higher. Neither cell's value is known to be right. This capture's own is the first cell's, so it and the distance, Huang–Rhys factor, barrier and emission that go with it can't be trusted. The zero-phonon line doesn't depend on it.", "charge_before": -1, "captures": "hole", "zero_phonon_line_eV": 0.81, "relaxation_energy_eV": 0.14, "mean_phonon_energy_meV": 24, "huang_rhys_factor": null, "classical_barrier_to_nonradiative_capture_eV": null, "emission_peak_if_radiative_eV": null, "emission_width_at_300_K_eV": null}}}, "DD-RSH-CAM": {"method": {"name": "DD-RSH-CAM supercell at one k-point, with the atoms relaxed from where r²SCAN+rVV10 left them after a search in PBEsol, and corrected for its size, with r²SCAN+rVV10's changes of energy in a larger supercell of 114 atoms at four k-points", "program": "Our DFT code, after the semilocal runs in VASP 6.6.1, with our own scripts for the search, the relaxations and the size correction", "known_error": "As it's run here, against 42 measured levels of 3d metals on a site (19 in Si or Ge), this method was 0.23 eV off on average, or 19% of the gap (89% at worst), where guessing mid-gap is 24% off. Any that it didn't find in the gap (7) count as at its edge. That missed our pass mark, since it often mistook the change from one guest to another. It gave no value for 3 more. As it's run here, 27 levels of 3d metals were 0.44 eV from measured ones on average, or 51% of their mean depth. We count that as a miss. Any that it didn't find in the gap (7) count as at its edge. It gave no value for 3 more, which may be the harder ones. The tests of the method as it's run here weren't blind: the calculation, and our rules for which values count, were refined after results on those cases had been seen, though nothing was fitted to them."}, "values": {"host_band_gap_eV": 1.62, "stable_charges": [0, -1, -2], "transition_levels": [{"charges": "0/-1", "above_valence_band_eV": 0.75, "below_conduction_band_eV": 0.87}, {"charges": "-1/-2", "above_valence_band_eV": 1.25, "below_conduction_band_eV": 0.37}], "capture_of_a_carrier": {"check_of_the_relaxation_energy": {"method": "r²SCAN+rVV10 in VASP, on its own structures, corrected for each cell's size", "in_the_first_supercell_at_one_k_point_eV": 0.1, "in_114_atoms_with_four_k_points_eV": 0.12}, "charge_before": 0, "captures": "electron", "zero_phonon_line_eV": 0.87, "relaxation_energy_eV": 0.06, "mean_phonon_energy_meV": null, "huang_rhys_factor": null, "classical_barrier_to_nonradiative_capture_eV": null, "emission_peak_if_radiative_eV": 0.81, "emission_width_at_300_K_eV": 0.13}}}}, "formation_energy_from_the_elements_in_mid_gap": {"about": "The guest comes from its element at 0 K, and any atom that it replaces returns to its own, so no compound limits their chemical potentials. The Fermi level is in the middle of HSE06's gap, and each method has its own lowest charge there. The elements have r²SCAN's structures and magnetic orders in each method, but for weak moments and moves worth under 0.05 eV, and any change that r²SCAN found in a larger supercell is added in each. Unless it's noted otherwise, the r²SCAN and rev-vdW-DF2 values are VASP's, shifted by our DFT code's difference from it on single points in r²SCAN. The HSE06 value comes from the same code and supercells as its levels, with no dispersion forces. The rev-vdW-DF2 value comes from single points in VASP on r²SCAN's structures and spins, at each charge within 0.5 eV of the lowest in r²SCAN. HSE06's and rev-vdW-DF2's formation energies haven't been checked against measurements. HSE06's value rests on elemental Cr and W, and a hybrid is poorly suited to a magnetic metal.", "r²SCAN+rVV10": {"program": "VASP, shifted towards our DFT code", "charge": 0, "energy_eV": 0.9}, "HSE06": {"program": "our DFT code", "charge": 0, "energy_eV": 1.55, "by_charge_with_fermi_level_at_valence_band_top_eV": {"0": 1.55, "−1": 2.36, "−2": 3.72}}, "rev-vdW-DF2": {"program": "VASP, shifted towards our DFT code", "charge": 0, "energy_eV": 0.47}, "agreement": {"on_the_sign": "they agree", "spread_eV": 1.08, "spread_as_percent_of_the_mean_size": 111}}, "explaining_quantities": {"about": "These are for the first supercell, and the charges that came out stable, except those whose energy is only an estimate. Each functional relaxes from the last one's structure, and stops once it's predicted to gain under 8 meV more (16 in r²SCAN, after its first step), so distances may be a few hundredths of an Å off its own minimum, or still the last one's. One k-point can split bonds that should be equal, by as much as 6% for a soft centre in a narrow gap, and so a splitting of that size doesn't show a real distortion. A guest's move off its site may be false too. Orbitals are Kohn–Sham ones at the supercell's one k-point, which misses the band edges, and count from that functional's own valence-band top with no correction for the cell's charge, so they aren't transition levels. The nearest atoms needn't all be bonded.", "host_band_edges_on_r²SCAN+rVV10's_structure_with_the_mean_potentials_aligned": {"r²SCAN+rVV10": {"valence_band_top_eV": 0.0, "conduction_band_bottom_eV": 1.15}, "HSE06": {"valence_band_top_eV": -0.25, "conduction_band_bottom_eV": 1.33}}, "host_static_permittivity_in_r²SCAN_principal_values": [5.4, 13.3, 13.3], "r²SCAN+rVV10": {"moments_and_shares": "within VASP's atomic spheres", "nearest_atoms_of_the_replaced_atom_Å": {"S": [2.4, 2.4, 2.41, 2.41, 2.41, 2.41]}, "by_charge": {"0": {"no_atom_moved_in_this_functional": true, "nearest_atoms_Å": {"S": [2.32, 2.32, 2.33, 2.33, 2.33, 2.33]}, "guest_off_its_site_Å": 0.0, "largest_move_of_a_host_atom_Å": 0.08, "the_cell's_moment_μB": 0, "highest_filled_orbital": {"eV": -0.35, "percent_on_the_guest": 8}, "lowest_empty_orbital": {"eV": 0.99, "percent_on_the_guest": 46}}, "-1": {"no_atom_moved_in_this_functional": true, "nearest_atoms_Å": {"S": [2.31, 2.31, 2.33, 2.33, 2.34, 2.36]}, "guest_off_its_site_Å": 0.09, "largest_move_of_a_host_atom_Å": 0.11, "the_cell's_moment_μB": 1, "moment_on_the_guest_μB": 1.45, "highest_filled_orbital": {"eV": 0.84, "percent_on_the_guest": 29}, "lowest_empty_orbital": {"eV": 1.27, "percent_on_the_guest": 30}}}}, "HSE06": {"moments_and_shares": "Hirshfeld's and Voronoi's, in our DFT code", "nearest_atoms_of_the_replaced_atom_Å": {"S": [2.39, 2.39, 2.4, 2.4, 2.4, 2.4]}, "by_charge": {"0": {"nearest_atoms_Å": {"S": [2.32, 2.32, 2.33, 2.33, 2.33, 2.33]}, "guest_off_its_site_Å": 0.01, "largest_move_of_a_host_atom_Å": 0.07, "the_cell's_moment_μB": 0, "moment_on_the_guest_μB": 1.84, "highest_filled_orbital": {"eV": -0.34, "percent_on_the_guest": 4}, "lowest_empty_orbital": {"eV": 0.96, "percent_on_the_guest": 16}}, "-1": {"nearest_atoms_Å": {"S": [2.31, 2.31, 2.34, 2.34, 2.35, 2.35]}, "guest_off_its_site_Å": 0.11, "largest_move_of_a_host_atom_Å": 0.12, "the_cell's_moment_μB": 1, "moment_on_the_guest_μB": 1.98, "highest_filled_orbital": {"eV": 0.53, "percent_on_the_guest": 12}, "lowest_empty_orbital": {"eV": 1.58, "percent_on_the_guest": 16}}, "-2": {"nearest_atoms_Å": {"S": [2.33, 2.33, 2.33, 2.34, 2.35, 2.36]}, "guest_off_its_site_Å": 0.12, "largest_move_of_a_host_atom_Å": 0.11, "the_cell's_moment_μB": 2, "moment_on_the_guest_μB": 2.14, "highest_filled_orbital": {"eV": 1.25, "percent_on_the_guest": 12}, "lowest_empty_orbital": {"eV": 1.88, "percent_on_the_guest": 0}}}}, "DD-RSH-CAM": {"moments_and_shares": "Hirshfeld's and Voronoi's, in our DFT code", "nearest_atoms_of_the_replaced_atom_Å": {"S": [2.39, 2.39, 2.4, 2.4, 2.4, 2.4]}, "by_charge": {"0": {"nearest_atoms_Å": {"S": [2.35, 2.35, 2.36, 2.36, 2.36, 2.37]}, "guest_off_its_site_Å": 0.01, "largest_move_of_a_host_atom_Å": 0.05, "the_cell's_moment_μB": 0, "moment_on_the_guest_μB": 2.48, "highest_filled_orbital": {"eV": -0.32, "percent_on_the_guest": 3}, "lowest_empty_orbital": {"eV": 0.87, "percent_on_the_guest": 10}}, "-1": {"nearest_atoms_Å": {"S": [2.35, 2.35, 2.36, 2.36, 2.37, 2.37]}, "guest_off_its_site_Å": 0.1, "largest_move_of_a_host_atom_Å": 0.09, "the_cell's_moment_μB": 1, "moment_on_the_guest_μB": 2.51, "highest_filled_orbital": {"eV": 0.47, "percent_on_the_guest": 8}, "lowest_empty_orbital": {"eV": 1.45, "percent_on_the_guest": 9}}, "-2": {"nearest_atoms_Å": {"S": [2.35, 2.35, 2.36, 2.37, 2.38, 2.38]}, "guest_off_its_site_Å": 0.1, "largest_move_of_a_host_atom_Å": 0.09, "the_cell's_moment_μB": 2, "moment_on_the_guest_μB": 2.59, "highest_filled_orbital": {"eV": 1.09, "percent_on_the_guest": 8}, "lowest_empty_orbital": {"eV": 1.9, "percent_on_the_guest": 8}}}}}, "structure": {"host": {"relaxed_in": "r²SCAN+rVV10", "relaxed_by": "our DFT code", "cell": {"a": 3.17, "c": 12.494}, "sites": [["W", "2c", "1/3", "2/3", 0.25], ["S", "4f", "1/3", "2/3", 0.6249]], "starting_structure": "a measured one from the Crystallography Open Database"}, "defect_in_r²SCAN+rVV10": {"supercell_vectors_Å": [[9.511, 0.0, 0.0], [4.756, 8.237, 0.0], [0.0, 0.0, 12.494]], "the_16_nearest_atoms_from_the_guest_by_charge_Å": {"0": [["S", -1.53, -0.88, 1.51], ["S", -1.53, -0.88, -1.51], ["S", 1.53, -0.88, -1.51], ["S", 1.53, -0.88, 1.51], ["S", 0.0, 1.78, 1.51], ["S", 0.0, 1.78, -1.51], ["W", 3.16, 0.0, 0.0], ["W", 1.58, 2.74, 0.0], ["W", -3.17, 0.0, 0.0], ["W", -1.58, -2.74, 0.0], ["W", 1.58, -2.74, 0.0], ["W", -1.58, 2.75, 0.0], ["S", 0.0, -3.65, 1.56], ["S", 0.0, -3.65, -1.56], ["S", -3.16, 1.83, 1.56], ["S", -3.16, 1.84, -1.56]], "-1": [["S", 1.5, -0.86, 1.53], ["S", 1.51, -0.85, -1.53], ["S", -1.6, -0.81, 1.49], ["S", -1.6, -0.81, -1.49], ["S", -0.1, 1.8, 1.49], ["S", -0.09, 1.81, -1.51], ["W", 1.53, -2.7, 0.0], ["W", 3.11, 0.03, 0.0], ["W", 1.49, 2.79, 0.0], ["W", -1.67, -2.69, 0.0], ["W", -1.71, 2.8, 0.0], ["W", -3.29, 0.07, 0.0], ["S", -0.08, -3.59, 1.55], ["S", -0.08, -3.59, -1.55], ["S", 3.08, 1.88, 1.55], ["S", 3.08, 1.88, -1.56]]}}}, "notes": {"on all the methods": ["Charges from +2 to −2 were calculated, in a supercell of 54 atoms whose images lie 9.5 Å apart. There, at one mean-value k-point, away from Γ, VASP relaxed 38 defect structures with PBEsol, and then, with r²SCAN+rVV10, the best at each charge that the defect held. A relaxation stops, often at its first step in the second functional, once it is predicted to gain under 4 meV more in the first or 8 meV in the second (16 after its first step), and that gain is counted. One that runs out of steps may have up to 50 meV left. The size correction (after Kumagai and Oba) uses a static permittivity of 5.4 to 13.3 by axis. That correction takes the crystal as uniform, and served for the search's comparisons of sites, structures and spins in PBEsol and r²SCAN+rVV10, and for relaxation energies. For the formation energies and levels it was then replaced, in each functional and supercell, by a like correction for a Gaussian charge in a stack of dielectric slabs, one for each layer, with 0.8 Å of vacuum between them and the same overall permittivities. That includes a dipole across the nearest gap between layers, whose size was matched to the far atoms' potentials. None of the tests against measurements used the slabs. Of the structures in PBEsol, 12 began from random distortions, at charges of 0, −1 and −2. Where PBEsol left other forms near the best there, the lowest few were relaxed in r²SCAN+rVV10 too. That stage found no clearly lower state that is counted.", "Only the nearest neighbours are listed, so longer bonds may be left out.", "Every value leaves out spin–orbit coupling, which in r²SCAN+rVV10 narrows the host's gap by 0.05 eV (4%).", "The host was relaxed with its symmetry kept. On a coarser k-mesh that both codes took, VASP's gap with the supercell's PAW files differs from our DFT code's in HSE06 by +0.033 eV (+2.1%), and in DD-RSH-CAM by +0.042 eV (+2.6%). The conduction-band bottom is set by our DFT code's gap, so depths below it from VASP's cells would change by as much against VASP's own.", "DD-RSH-CAM's share of exact exchange comes from the electronic permittivity in r²SCAN, and wasn't made self-consistent. Fitted to the screening in the random-phase approximation on r²SCAN's bands, its inverse range is 1.40 Å⁻¹.", "The search can still miss a lower structure. In 91 settled defects of a random sample, twelve further random starting structures at each charge that they held lowered the least energy at some Fermi level by over 0.1 eV in 11, in r²SCAN's first supercell. The median of those falls was 0.4 eV (17% of the gap), and the largest 1.9 eV. Counting unstable charges too, 27 of 424 states fell by over 0.1 eV. This record's values include no such further random structures.", "To scale any error here, 0.1 eV is 6.3% of this crystal's gap in HSE06. The tests and other runs of ours that the methods' notes cite mostly used earlier builds of the programs."], "on r²SCAN+rVV10": ["Aligned by the mean electrostatic potential, HSE06's valence-band top lies 0.25 eV below r²SCAN+rVV10's, and its conduction-band bottom 0.19 eV above r²SCAN+rVV10's, whose gap is 1.15 eV with the supercell's settings. Unless it is said below, a deep level stays put while those edges move, so its depth changes by that edge's shift.", "With r²SCAN+rVV10, VASP also relaxed the states that are stable or nearly so in a larger supercell, of 114 atoms whose images lie 13.8 Å apart, and corrected them likewise. That changed their energies by +0.01 eV at 0, +0.05 eV at −1 and +0.01 eV at −2. In that cell they and the perfect crystal were last relaxed with four k-points in place of one, which by itself changed their energies by up to 0.03 eV. The results include those changes, while the structures and the relaxation that follows a capture are the first cell's. Any other charge takes the change of the nearest one that was repeated. Counting from the valence-band top, the first cell alone gave (0/−1) at 1.06 eV.", "At a charge of 0, it has 6 S at 2.33 Å, where W had 6 S at 2.41 Å. At a charge of −1, with one unpaired electron and 67% of the atoms' spin on one Cr, it has 6 S at 2.31 to 2.36 Å, where W had 6 S at 2.41 Å.", "At a charge of −1 the defect can capture a hole from the valence-band top, which frees 1.10 eV. The atoms then move, by 1.5 amu^½ Å in mass-weighted distance, and give 0.12 eV to phonons. By the forces that set off that motion, the phonons' mean energy is 28 meV. Any error in HSE06's gap passes into these energies. This isn't the light of a transition within Cr's own d or f shells, which wasn't calculated. In our tests of an earlier version of this method in GaN, emission peaks were 0.15 to 0.9 eV too low, or 4 to 26% of its gap. In r²SCAN+rVV10 a larger supercell with four k-points makes the relaxation energy 67% higher. Neither cell's value is known to be right. This capture's own is the first cell's, so it and the distance, Huang–Rhys factor, barrier and emission that go with it can't be trusted. The zero-phonon line doesn't depend on it.", "Each layer's mean position in its plane was held, since in a supercell one defect can make whole layers slide, as it couldn't in a large crystal. Where Cr has a partly filled d or f shell, its levels are less sure, since r²SCAN misplaces such a shell.", "The chemical potentials rest on energies at 0 K in r²SCAN+rVV10, by our DFT code, of the elements, the host and any competing phases, each relaxed within its symmetry and searched for lower magnetic states in small cells. Those phases were picked from lists of known and predicted crystals by earlier calculations and learned potentials' estimates, so one may have been missed. Unmeasured cells that seem to be only the host with a little of the guest weren't counted."], "on HSE06": ["Our DFT code then relaxed the perfect cell and three of the defect's structures in HSE06, on the same lattice but without dispersion forces. The perfect cell's atoms moved by up to 0.01 Å, which gained 0.04 eV, and the defect's structures were given the same moves beforehand. The valence-band top and the gap of 1.59 eV are HSE06's by our DFT code for the crystal's own cell, whose atoms were relaxed likewise, but on a k-mesh and with its symmetry kept. That widened the gap by 0.01 eV.", "At each structure's end our DFT code searched for a lower electronic state, with the net spin free. The atoms were held in that search, so it can miss a state that is lower only once they have moved. At a charge of 0 the state that counts is that search's, with opposed moments and no net spin, and lies 0.24 eV below the state with no net spin from which the search began, which is part of its gain on relaxing.", "With r²SCAN+rVV10, VASP also relaxed the states that are stable or nearly so in a larger supercell, of 114 atoms whose images lie 13.8 Å apart, and corrected them likewise. That changed their energies by +0.01 eV at 0, +0.05 eV at −1 and +0.01 eV at −2. In that cell they and the perfect crystal were last relaxed with four k-points in place of one, which by itself changed their energies by up to 0.03 eV. HSE06 wasn't run in that cell, and its energies at those charges are given the same changes. Any other charge takes the change of the nearest one that was repeated.", "As the Fermi level rises through the gap, the defect's charge goes from 0 to −1, then −2. (0/−1) lies 0.81 eV above the valence-band top and 0.78 eV below the conduction-band bottom. (−1/−2) lies 1.36 eV above the valence-band top and 0.23 eV below the conduction-band bottom. No positive state was found to be stable in the gap.", "Counting from the valence-band top, the study from r²SCAN+rVV10's energies, in HSE06's gap of 1.58 eV on r²SCAN's structure, has (0/−1) at 1.10 eV.", "At a charge of 0, it has 6 S at 2.33 Å, where W had 6 S at 2.40 Å. At a charge of −1, with one unpaired electron and 64% of the atoms' spin on one Cr, it has 6 S at 2.31 to 2.35 Å, where W had 6 S at 2.40 Å. At a charge of −2, with two unpaired electrons and 75% of the atoms' spin on one Cr, it has 6 S at 2.33 to 2.36 Å, where W had 6 S at 2.40 Å.", "The defect's own relaxation in HSE06 gained 0.25 eV at 0, 0.02 eV at −1 and 0.01 eV at −2.", "At a charge of −1 the defect can capture a hole from the valence-band top, which frees 0.81 eV. The atoms then move, by 1.8 amu^½ Å in mass-weighted distance, and give 0.14 eV to phonons. By the forces that set off that motion, the phonons' mean energy is 24 meV. Any error in HSE06's gap passes into these energies. This isn't the light of a transition within Cr's own d or f shells, which wasn't calculated. This hybrid's light, as it's calculated here, wasn't checked against measurement. In r²SCAN+rVV10 a larger supercell with four k-points makes the relaxation energy 67% higher. Neither cell's value is known to be right. This capture's own is the first cell's, so it and the distance, Huang–Rhys factor, barrier and emission that go with it can't be trusted. The zero-phonon line doesn't depend on it.", "Each layer's mean position in its plane was held, since in a supercell one defect can make whole layers slide, as it couldn't in a large crystal. Where Cr has a partly filled d or f shell, its levels are less sure, since its starting structures and spins come from semilocal functionals, and a hybrid too can misplace such a shell. That near the conduction-band bottom, and at so high a charge, (−1/−2) may not lie in the gap at all, given the error of the correction for the cell's size."], "on DD-RSH-CAM": ["Our DFT code then relaxed the perfect cell and three of the defect's structures in DD-RSH-CAM, on the same lattice but without dispersion forces. The perfect cell's atoms moved by up to 0.01 Å, which gained 0.03 eV, and the defect's structures were given the same moves beforehand. The valence-band top and the gap of 1.62 eV are DD-RSH-CAM's by our DFT code for the crystal's own cell, whose atoms were relaxed likewise, but on a k-mesh and with its symmetry kept. That widened the gap by 0.01 eV. DD-RSH-CAM's share of exact exchange falls from 100% at short range to 9% at long range, which is the inverse of the crystal's electronic permittivity, and is half way between at 0.3 Å. Where a band edge is made of d levels whose shell isn't full, DD-RSH-CAM's gap can be far too wide: by 1 to 3 eV in the monoxides from MnO to NiO (Liu et al., 2020, J. Phys.: Condens. Matter 32, 015502). In our tests it is 0.7 eV too wide in TiO₂, whose shell is empty, and in LiCoO₂, whose cobalt has no moment, it is 6.5 eV where HSE06 gives 4.2.", "At each structure's end our DFT code searched for a lower electronic state, with the net spin free. The atoms were held in that search, so it can miss a state that is lower only once they have moved. At a charge of 0 the state that counts is that search's, with opposed moments and no net spin, and lies 1.02 eV below the state with no net spin from which the search began, which is part of its gain on relaxing.", "With r²SCAN+rVV10, VASP also relaxed the states that are stable or nearly so in a larger supercell, of 114 atoms whose images lie 13.8 Å apart, and corrected them likewise. That changed their energies by +0.01 eV at 0, +0.05 eV at −1 and +0.01 eV at −2. In that cell they and the perfect crystal were last relaxed with four k-points in place of one, which by itself changed their energies by up to 0.03 eV. DD-RSH-CAM wasn't run in that cell, and its energies at those charges are given the same changes. Any other charge takes the change of the nearest one that was repeated.", "As the Fermi level rises through the gap, the defect's charge goes from 0 to −1, then −2. (0/−1) lies 0.75 eV above the valence-band top and 0.87 eV below the conduction-band bottom. (−1/−2) lies 1.25 eV above the valence-band top and 0.37 eV below the conduction-band bottom. No positive state was found to be stable in the gap.", "Counting from the valence-band top, the study from r²SCAN+rVV10's energies, in HSE06's gap of 1.6 eV, has (0/−1) at 1.10 eV. That puts (0/−1) 0.48 eV below HSE06's conduction-band bottom.", "At a charge of 0, it has 6 S at 2.36 Å, where W had 6 S at 2.40 Å. At a charge of −1, with one unpaired electron and 62% of the atoms' spin on one Cr, it has 6 S at 2.36 Å, where W had 6 S at 2.40 Å. At a charge of −2, with two unpaired electrons and 73% of the atoms' spin on one Cr, it has 6 S at 2.35 to 2.38 Å, where W had 6 S at 2.40 Å.", "The defect's own relaxation in DD-RSH-CAM gained 1.02 eV at 0, 0.08 eV at −1 and 0.05 eV at −2.", "At a charge of 0 the defect can capture an electron from the conduction-band bottom, which frees 0.87 eV. The atoms then move, by 1.7 amu^½ Å in mass-weighted distance, and give 0.06 eV to phonons, so the emission peaks at 0.81 eV. They relax too little within the cell for the phonons' energy to be told from noise, but by a classical estimate the band is 0.13 eV wide at half its height at 300 K. As it came, that energy is 24 meV, for a Huang–Rhys factor of 2.4, which is only for information. The two states' parabolas cross 2.8 eV up, which is the classical barrier to capture without light. Any error in DD-RSH-CAM's gap passes into these energies. This isn't the light of a transition within Cr's own d or f shells, which wasn't calculated. With so little relaxation the barrier can't be told from noise either. This hybrid's light, as it's calculated here, wasn't checked against measurement.", "Each layer's mean position in its plane was held, since in a supercell one defect can make whole layers slide, as it couldn't in a large crystal. Where Cr has a partly filled d or f shell, its levels are less sure, since its starting structures and spins come from semilocal functionals, and a hybrid too can misplace such a shell."]}, "run_times": ["HSE06 single point, with a search for lower states, in our DFT code, 2 runs (54 atoms): 13 to 16 s each on one H200.", "HSE06 relaxation, with a search for lower states, in our DFT code, 4 runs (54 atoms): 12 to 19 s each on one H200.", "HSE06 band edges of the host in our DFT code, 2 runs (6 atoms): 7 to 10 s each on 16 vCPUs (AMD EPYC, Intel Xeon).", "HSE06 relaxation of the host's own cell in our DFT code (6 atoms): 15 s on 8 vCPUs (AMD EPYC).", "DD-RSH-CAM single point, with a search for lower states, in our DFT code (54 atoms): 24 s on one H200.", "DD-RSH-CAM relaxation, with a search for lower states, in our DFT code, 4 runs (54 atoms): 16 to 30 s each on one H200.", "DD-RSH-CAM band edges of the host in our DFT code, 2 runs (6 atoms): 7 to 14 s each on 16 vCPUs (AMD EPYC, Intel Xeon).", "DD-RSH-CAM relaxation of the host's own cell in our DFT code (6 atoms): 13 s on 8 vCPUs (AMD EPYC).", "DD-RSH-CAM single point, with a search for lower states, in our DFT code (54 atoms): 25 s on one H100.", "DD-RSH-CAM relaxation, with a search for lower states, in our DFT code (54 atoms): 28 s on one H100.", "HSE06 single point of a reference in our DFT code, 2 runs (1 to 2 atoms): 16 to 29 s each on 8 vCPUs (AMD EPYC).", "r²SCAN+rVV10 single point, with a search for lower states, in our DFT code, 3 runs (54 atoms): 65 to 240 s each on 8 vCPUs (Intel Xeon).", "r²SCAN+rVV10 single point of a reference in our DFT code, 2 runs (1 to 2 atoms): 6 to 9 s each on 8 vCPUs (AMD EPYC, Intel Xeon).", "G₀W₀ of the host in our DFT code (6 atoms): 14 s on 16 vCPUs (Intel Xeon).", "G₀W₀ of a doped supercell in our DFT code (54 atoms): 49 s on 16 vCPUs (Intel Xeon)."]}